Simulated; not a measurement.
{"formula": "LiDyGe", "space_group": "P-62m", "property": "Seebeck coefficient against doping and temperature", "of": {"carriers": "electrons"}, "method": {"name": "Boltzmann equation at a constant relaxation time, on HSE06's bands without spin–orbit coupling, as our own script fitted them to its levels and r²SCAN's", "program": "Our DFT code and BoltzTraP2 26.3.1", "known_error": "In our tests on five undoped semimetals at 300 K, it had the wrong sign in two, and missed the measured coefficients by 8 to 79 μV/K, while it gave another, Fe₂VAl, a false gap of about 1 eV. In later tests with our DFT code on ScAs and WSi₂, whose bands overlap by over 1 eV, it had the right signs, and missed their small coefficients by up to 7 μV/K. Our only test on a doped crystal whose bands overlap by over 0.1 eV in r²SCAN was Cu₃SbSe₄, which is really a semiconductor, and there it missed measured coefficients by up to 370 μV/K. Those tests were with spin–orbit coupling."}, "notes": ["BoltzTraP2 interpolated the bands from 268 k-points that symmetry leaves distinct, and misses further points near the edges by about 2 meV.", "Each mass is that of one parabolic band with as many electrons and the same conductivity or Seebeck coefficient. Those are of the electrons alone, and count the undoped crystal's own among them.", "The values without an axis are for grains of all orientations side by side.", "While one sign of carrier conducts, the coefficient depends on how the relaxation time changes with energy, and not on its length. The second set of values has scattering in proportion to the density of states, which in doped crystals missed measurements by more, nearly always falling short, and sometimes had the wrong sign. Among undoped semimetals it had the measured sign in CoSi, NbP, NbAs, TaAs and ScAs, but on r²SCAN's bands not in Fe₂VAl.", "Doping only moves the Fermi level in the static crystal's bands, which is crude at 10²¹ per cm³. Phonon drag and polarons are left out, and whether the crystal can be so doped or so heated isn't calculated.", "The remaining notes are on the crystal's structure and ground state.", "Dy is calculated as trivalent, with its 4f electrons held in the core, so their moment and levels are left out. Its PAW file is pslibrary's, regenerated with an added f projector that was set by agreement with VASP."], "caution": "Some of these results are doubtful; see the notes after them.", "structure": {"cell": {"a": 7.053, "c": 4.228}, "sites": [["Li", "3f", 0.2329, 0, 0], ["Dy", "3g", 0.5775, 0, 0.5], ["Ge", "1b", 0, 0, 0.5], ["Ge", "2c", "1/3", "2/3", 0]], "relaxed_in": "r²SCAN", "starting_structure": "a calculated one from the Materials Project"}, "values": {"net_doping_per_cm3": [1e+18, 1e+19, 1e+20, 1e+21], "seebeck_coefficient_microvolt_per_K": {"300 K": [-35, -37, -40, -11], "600 K": [-33, -37, -59, -23], "900 K": [-28, -31, -54, -36]}, "seebeck_coefficient_with_scattering_by_density_of_states_microvolt_per_K": {"300 K": [-48, -46, -18, 10], "600 K": [-53, -52, -35, 9], "900 K": [-49, -48, -39, 9]}, "seebeck_coefficient_by_axis_microvolt_per_K": {"a": {"300 K": [14, 10, -27, 11], "600 K": [34, 29, -18, 10], "900 K": [51, 47, 12, -11]}, "c": {"300 K": [-56, -56, -44, -15], "600 K": [-60, -63, -71, -28], "900 K": [-59, -62, -75, -40]}}, "conductivity_over_relaxation_time_1e18_per_ohm_m_s": {"300 K": [13, 14, 21, 66], "600 K": [17, 17, 22, 64], "900 K": [22, 22, 25, 61]}, "conductivity_over_relaxation_time_by_axis_1e18_per_ohm_m_s": {"a": {"300 K": [5.9, 5.8, 6.6, 15], "600 K": [7.4, 7.4, 7.5, 14], "900 K": [9.5, 9.4, 9.1, 14]}, "c": {"300 K": [27, 29, 49, 170], "600 K": [36, 37, 51, 160], "900 K": [47, 48, 57, 160]}}, "undoped_seebeck_coefficient_microvolt_per_K": {"300 K": -34, "600 K": -32, "900 K": -27}, "undoped_seebeck_coefficient_with_scattering_by_density_of_states_microvolt_per_K": {"300 K": -48, "600 K": -53, "900 K": -49}, "undoped_seebeck_coefficient_by_axis_microvolt_per_K": {"a": {"300 K": 15, "600 K": 34, "900 K": 51}, "c": {"300 K": -56, "600 K": -60, "900 K": -59}}, "undoped_conductivity_over_relaxation_time_1e18_per_ohm_m_s": {"300 K": 13, "600 K": 17, "900 K": 22}, "undoped_conductivity_over_relaxation_time_by_axis_1e18_per_ohm_m_s": {"a": {"300 K": 5.9, "600 K": 7.4, "900 K": 9.5}, "c": {"300 K": 27, "600 K": 36, "900 K": 47}}, "undoped_carriers_of_each_sign_per_cm3": {"300 K": 3.2e+19, "600 K": 5.9e+19, "900 K": 1e+20}, "fermi_level_above_the_conduction_band_bottom_eV": {"300 K": [0.08, 0.09, 0.16, 0.51], "600 K": [0.09, 0.1, 0.16, 0.51], "900 K": [0.1, 0.11, 0.16, 0.49]}, "conductivity_mass_in_electron_masses": {"300 K": [0.088, 0.092, 0.14, 0.43], "600 K": [0.13, 0.14, 0.17, 0.44], "900 K": [0.18, 0.18, 0.21, 0.46]}, "seebeck_mass_in_electron_masses": {"300 K": [0.31, 0.31, 0.33, 0.36], "600 K": [0.35, 0.35, 0.37, 0.38], "900 K": [0.39, 0.39, 0.4, 0.41]}, "highest_power_factor_over_relaxation_time_1e10_W_per_m_K2_s": {"300 K": 3.4, "600 K": 9.7, "900 K": 14}, "doping_at_that_power_factor_per_cm3": {"300 K": 1e+20, "600 K": 2e+20, "900 K": 4e+20}, "seebeck_coefficient_at_that_power_factor_microvolt_per_K": {"300 K": -38, "600 K": -57, "900 K": -62}, "overlap_of_these_bands_eV": 0.13}, "ground_state": {"method": "r²SCAN", "program": "our DFT code", "energy_above_hull_meV_per_atom": 0, "magnetic_order_without_4f_moments": "none"}, "notes_on_the_results": {"notes": ["The bands are r²SCAN's, corrected by a fit to HSE06's own levels at 77 k-points. Near the edges the fit misses a point that is left out of it by about 12 meV, on average.", "The bands have an overlap of 0.13 eV, against an overlap of 0.15 eV in r²SCAN. A narrow gap or an overlap can change much with the method, and these results with it. The 4f electrons of Dy are held in the core. That leaves out their moments, which would scatter the carriers, and their levels, which may lie in the gap and trap them.", "Within 0.3 eV of their bottom, the conduction bands have minima at a point near k = (0.13, 0.13, 0) (6 valleys). Here k is in the reciprocal axes of the conventional cell. Near the valence band's top the fit misses one of HSE06's own levels by 33 meV. Valleys with a barrier of under 15 meV between them count as one.", "These bands leave out spin–orbit coupling, which our DFT code can't give with the PAW files that we made to hold 4f in the core. It would change the coefficient wherever it splits or moves a band's edge. In VASP's r²SCAN, the bands have an overlap of 0.15 eV with it, and an overlap of 0.13 eV without.", "If the real crystal has a gap, even HSE06 may leave it too narrow or closed, since the structure was relaxed without one, which can move the bonds that set it.", "The undoped crystal's own electrons and holes change the coefficient by 10 μV/K or more up to 10¹⁹ per cm³ at 300 K, up to 10²⁰ at 600 K and up to 10²⁰ at 900 K, and the second set's often at heavier doping and lower temperature too. Those values hang on the overlap, and on giving electrons and holes the same relaxation time.", "The undoped values hang on the overlap, and the coefficient above all on the assumption that electrons and holes have the same relaxation time.", "The highest power factor is sought among the dopings of 10¹⁷ to 10²¹ per cm³ that give the coefficient the carriers' own sign, and leave the Fermi level within 0.5 eV of the overlap. At 300, 600 and 900 K its coefficient is under 100 μV/K in size, so the carriers' own conduction of heat would leave a poor thermoelectric.", "The remaining notes are on the crystal's structure and ground state.", "Learned potentials relaxed some other structures of this formula and put them higher, and DFT didn't calculate them, so one may still be lower.", "The ground state's bands, in r²SCAN, touch or overlap only slightly, and that functional can close a real gap."]}, "run_times": {"this_property": ["Our DFT code, r²SCAN single point with band energies, 5 runs (9 atoms, 360 k-points): from 24 s (bands at 5 k-points) to 37 s (bands at 64 k-points) on 4 vCPUs (Intel Xeon), summing to 2.4 min.", "Our DFT code, r²SCAN single point with band energies (9 atoms, 360 k-points, bands at 170 k-points): 5 s on 16 vCPUs (AMD EPYC).", "Gaussian-process model of a hybrid's correction to the bands, 4 runs: 2 s each on 4 vCPUs (AMD EPYC), summing to 8 s.", "Our DFT code, HSE06 single point with band energies, 3 runs (9 atoms, 45 k-points, light settings): from 86 s (bands at 20 k-points) to 3.5 min (bands at 28 k-points) on 16 vCPUs, summing to 8.0 min.", "BoltzTraP2, band interpolation and Boltzmann transport (9 atoms, 9 bands, 268 irreducible k-points): 18 s on 4 vCPUs (AMD EPYC).", "BoltzTraP2, band interpolation and search for valleys (9 atoms, 9 bands, 268 irreducible k-points): 12 s on 4 vCPUs (AMD EPYC).", "Together these used 2.4 vCPU-hours."]}}